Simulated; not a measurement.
{"material": "amorphous Al₄₆Pb₂₃Ge₁₆Zr₁₅ oxide", "family": "optical oxide films and glasses", "design": {"base": "Al", "second": "Zr", "second_percent": 15, "third": "Pb", "third_percent": 23, "fourth": "Ge", "fourth_percent": 16}, "nominal_atomic_percent": {"Al": 18.11, "Ge": 6.3, "O": 60.63, "Pb": 9.06, "Zr": 5.91}, "method": "One cell of this glass, which learned potentials quenched from the melt and DFT then relaxed. One cell's values scatter about the glass's. Springs kept the hot anions from pairing. So fast a quench leaves more disorder than a real glass has, and the composition may really crystallise or unmix. VASP then calculated the cells in r²SCAN+rVV10 at one k-point, without spin. A learned potential proposes how the ions follow a strain or a field, and directions in which it slides are pinned. That can leave one cell's modulus a fifth too high. The moduli are Voigt's averages, an upper bound. Neighbours are counted within 1.32 times the cation's usual distance to its three nearest anions, and their means are over the cations. The mean bond length averages each kind of bond's median. The formation energy is from the elements' crystals and molecules, with no correction. The electrons' responses are plain r²SCAN's. The spectrum is of independent electrons on a finer mesh, with the empty bands raised by HSE06's shift. Tauc's line is fitted where α is 30,000 to 200,000 per cm, and no gap is given where it ends well below the cells' lowest transitions. The index is at 633 nm, from ε∞ in a finite field, with that spectrum's dispersion.", "check_against_measurements": {"summary": "Against measurements on dense films and bulk glasses of oxides and oxynitrides, this method's mean error, and its root-mean-square error in a change, were: density 1% low and 5% (45 cases); Young's modulus 18% low and 21% (29 cases); index 1% high and 3% (34 cases); dielectric constant κ 3% low and 37% (76 cases); Tauc gap 13% low and 23% (31 cases, and 1 with no value). Over amorphous materials of all sorts, they were 1% high and 2% for 50 bond lengths, and 1% high and 13% for 53 coordination numbers. No formation energy or thermal conductivity was compared.", "properties": {"density": {"bar": "met", "least_change_taken_as_resolved": "12%"}, "Young's modulus": {"bar": "missed, with an error in a change of 21% (23% among films), against a bar of 11% and 64% for predicting no change", "least_change_taken_as_resolved": "26%"}, "refractive index": {"bar": "missed, with an error in a change of 4.1% among films, against a bar of 3.5% and 19% for predicting no change", "least_change_taken_as_resolved": "7%"}, "dielectric constant κ": {"bar": "missed, with an error in a change of 37% (45% among films), against a bar of 15% and 90% for predicting no change", "least_change_taken_as_resolved": "57%"}, "Tauc gap": {"bar": "missed, with an error in a change of 23%, against a bar of 9% and 39% for predicting no change", "least_change_taken_as_resolved": "26%"}, "mean bond length": {"bar": "missed, with an error in a change of 2.7% among films, against a bar of 2% and 22% for predicting no change", "least_change_taken_as_resolved": "4%"}, "mean coordination number": {"bar": "missed, with an error in a change of 13% (15% among films), against a bar of 10% and 69% for predicting no change", "least_change_taken_as_resolved": "17%"}}}, "atoms_in_the_cell": {"Al": 18, "Ge": 6, "O": 60, "Pb": 9, "Zr": 6}, "density_g_per_cm3": 5.15, "youngs_modulus_gpa": 79.96, "mean_coordination": 4.923, "mean_bond_length_angstrom": 2.066, "formation_energy_ev_per_atom": -2.688, "static_dielectric_constant": 14.306, "refractive_index": 1.935, "tauc_gap_ev": 4.559, "bulk_modulus_gpa": 63.138, "shear_modulus_gpa": 31.018, "electronic_dielectric_constant": 3.614, "hse06_gap_between_levels_at_gamma_ev": 4.696, "failures": [], "structure_from_the_learned_potential": {"cubic_cell_side_angstrom": 11.157, "positions_angstrom": {"Al": [[5.999, 8.665, 0.41], [3.378, 9.787, 1.053], [2.416, 4.843, 9.93], [3.815, 8.364, 6.071], [2.898, 6.79, 3.518], [4.619, 6.033, 0.87], [0.527, 1.201, 4.233], [2.511, 2.529, 5.516], [7.74, 6.92, 10.434], [8.612, 1.805, 5.45], [5.56, 9.35, 3.408], [1.213, 4.049, 2.851], [8.569, 10.607, 7.95], [0.977, 7.273, 6.292], [4.112, 3.345, 1.305], [7.28, 4.611, 1.305], [8.087, 7.524, 2.35], [0.216, 7.169, 3.143]], "Ge": [[7.308, 5.976, 7.392], [4.903, 0.812, 10.486], [0.845, 2.438, 8.518], [1.219, 7.579, 11.13], [10.397, 8.128, 8.884], [8.682, 3.379, 8.049]], "O": [[10.965, 7.124, 4.958], [0.186, 1.337, 2.492], [1.741, 8.163, 3.35], [1.359, 3.413, 9.895], [8.748, 11.138, 9.594], [3.504, 4.935, 0.119], [2.162, 0.838, 5.029], [2.372, 3.309, 1.791], [3.81, 6.755, 5.052], [0.936, 0.793, 8.972], [8.518, 0.512, 6.576], [8.153, 3.18, 6.425], [5.899, 4.98, 7.164], [1.482, 5.719, 3.3], [7.835, 5.785, 2.498], [4.2, 6.672, 2.413], [4.178, 9.27, 4.516], [5.014, 9.386, 1.675], [0.185, 10.52, 4.146], [10.113, 2.272, 0.286], [0.026, 7.139, 7.726], [4.358, 9.806, 7.17], [5.535, 4.566, 1.38], [3.871, 3.56, 5.68], [7.036, 7.157, 8.737], [1.318, 6.178, 10.112], [1.791, 5.709, 6.392], [9.426, 7.27, 10.008], [6.777, 8.067, 3.446], [4.404, 7.32, 7.427], [8.644, 5.138, 8.16], [5.19, 1.206, 8.805], [10.41, 3.123, 8.186], [7.664, 6.784, 5.904], [3.509, 10.914, 10.823], [1.544, 2.81, 6.977], [0.213, 7.089, 1.295], [0.484, 8.822, 10.018], [2.04, 8.693, 6.093], [9.66, 8.049, 2.954], [8.679, 0.516, 1.757], [3.447, 4.65, 8.548], [10.182, 1.975, 4.696], [6.362, 0.78, 0.347], [10.665, 4.088, 2.346], [7.826, 2.117, 3.888], [5.633, 7.026, 11.014], [7.851, 2.675, 9.384], [6.997, 9.849, 7.56], [9.771, 9.342, 7.801], [2.742, 8.329, 0.321], [7.683, 8.167, 0.722], [4.161, 2.375, 10.952], [2.524, 10.582, 2.324], [1.296, 3.114, 4.355], [4.895, 2.238, 2.458], [5.678, 9.586, 10.134], [7.808, 2.953, 1.423], [7.918, 5.281, 10.993], [6.272, 10.887, 3.691]], "Pb": [[6.162, 5.845, 4.176], [10.492, 10.189, 1.944], [2.182, 10.156, 8.748], [9.133, 8.559, 5.324], [10.332, 4.815, 11.08], [1.44, 1.586, 0.524], [5.448, 3.725, 9.372], [5.71, 0.437, 6.655], [11.094, 4.43, 5.914]], "Zr": [[3.789, 5.286, 6.688], [5.634, 8.693, 8.398], [6.551, 1.271, 2.511], [2.167, 9.996, 4.185], [8.411, 1.351, 10.89], [9.555, 2.373, 2.523]]}}, "structure_relaxed_by_dft": {"cubic_cell_side_angstrom": 11.145, "positions_angstrom": {"Al": [[5.994, 8.678, 0.417], [3.364, 9.776, 1.06], [2.411, 4.83, 9.917], [3.811, 8.351, 6.067], [2.892, 6.785, 3.513], [4.615, 6.029, 0.864], [0.544, 1.213, 4.237], [2.528, 2.528, 5.504], [7.708, 6.911, 10.426], [8.606, 1.816, 5.443], [5.554, 9.347, 3.41], [1.215, 4.041, 2.843], [8.559, 10.595, 7.94], [0.971, 7.26, 6.288], [4.104, 3.345, 1.293], [7.27, 4.602, 1.305], [8.085, 7.522, 2.347], [0.207, 7.15, 3.146]], "Ge": [[7.31, 5.99, 7.384], [4.908, 0.789, 10.469], [0.847, 2.422, 8.496], [1.207, 7.564, 11.125], [10.374, 8.111, 8.876], [8.671, 3.381, 8.042]], "O": [[10.945, 7.102, 4.959], [0.191, 1.333, 2.496], [1.727, 8.149, 3.353], [1.358, 3.402, 9.876], [8.741, 11.112, 9.586], [3.505, 4.929, 0.111], [2.18, 0.832, 5.032], [2.367, 3.31, 1.772], [3.804, 6.751, 5.046], [0.927, 0.769, 8.95], [8.51, 0.525, 6.575], [8.147, 3.194, 6.411], [5.902, 4.991, 7.139], [1.486, 5.705, 3.305], [7.836, 5.781, 2.488], [4.19, 6.67, 2.403], [4.175, 9.255, 4.512], [5.005, 9.393, 1.683], [0.182, 10.518, 4.168], [10.107, 2.262, 0.29], [0.035, 7.12, 7.73], [4.347, 9.796, 7.151], [5.528, 4.562, 1.382], [3.892, 3.557, 5.663], [7.016, 7.163, 8.732], [1.314, 6.164, 10.1], [1.79, 5.698, 6.376], [9.399, 7.25, 10.0], [6.775, 8.07, 3.437], [4.399, 7.312, 7.426], [8.646, 5.143, 8.157], [5.192, 1.198, 8.786], [10.4, 3.115, 8.167], [7.669, 6.8, 5.892], [3.496, 10.901, 10.823], [1.558, 2.803, 6.961], [0.205, 7.057, 1.303], [0.463, 8.816, 10.025], [2.034, 8.677, 6.091], [9.656, 8.035, 2.955], [8.668, 0.511, 1.772], [3.441, 4.649, 8.536], [10.177, 1.975, 4.699], [6.363, 0.773, 0.363], [10.65, 4.09, 2.349], [7.819, 2.133, 3.887], [5.632, 7.037, 11.003], [7.84, 2.663, 9.376], [6.992, 9.834, 7.541], [9.757, 9.326, 7.781], [2.735, 8.319, 0.322], [7.674, 8.165, 0.723], [4.176, 2.37, 10.932], [2.491, 10.562, 2.323], [1.308, 3.091, 4.338], [4.878, 2.229, 2.454], [5.662, 9.612, 10.135], [7.795, 2.945, 1.421], [7.885, 5.266, 10.97], [6.272, 10.882, 3.722]], "Pb": [[6.152, 5.842, 4.174], [10.505, 10.193, 1.941], [2.179, 10.118, 8.741], [9.13, 8.58, 5.313], [10.309, 4.811, 11.047], [1.441, 1.568, 0.516], [5.453, 3.711, 9.36], [5.713, 0.441, 6.607], [11.065, 4.437, 5.889]], "Zr": [[3.794, 5.282, 6.678], [5.614, 8.703, 8.393], [6.543, 1.273, 2.517], [2.158, 9.984, 4.198], [8.405, 1.338, 10.887], [9.551, 2.374, 2.527]]}}, "run_times": ["melt and quench on the learned potential PET-MAD-S 1.6, 6 runs (99 to 102 atoms): 3,964 to 5,429 s each on 4 vCPUs (AMD EPYC, Intel Xeon).", "r²SCAN+rVV10 relaxation in VASP, 6 runs (99 to 102 atoms): 470 to 1,671 s each on 16 vCPUs (AMD EPYC, Intel Xeon).", "r²SCAN response to a field in VASP, 4 runs (99 to 102 atoms): 1,391 to 2,349 s each on 16 vCPUs (AMD EPYC, Intel Xeon).", "r²SCAN response to a field in VASP (again, by damped steps, as the Born charges had missed their sum rule), 4 runs (99 to 102 atoms): 1,720 to 3,791 s each on 16 vCPUs (AMD EPYC).", "r²SCAN+rVV10 force constants in VASP, 4 runs (99 to 102 atoms): 624 to 956 s each on 16 vCPUs (AMD EPYC).", "r²SCAN+rVV10 elastic constants in VASP, 5 runs (99 to 102 atoms): 1,424 to 1,555 s each on 16 vCPUs (AMD EPYC, Intel Xeon).", "HSE06 levels in VASP, 4 runs (99 to 102 atoms): 136 to 349 s each on 16 vCPUs (AMD EPYC).", "r²SCAN optical spectrum in VASP, 4 runs (99 to 102 atoms): 481 to 931 s each on 16 vCPUs (AMD EPYC, Intel Xeon).", "r²SCAN+rVV10 elastic constants in VASP, with no result: 1,684 s on 16 vCPUs (AMD EPYC)."]}